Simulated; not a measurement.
{"formula": "Hf2Pd2AlSb", "space_group": "I-42d", "property": "point defect", "of": {"defect": "Al vacancy"}, "method": {"name": "DD-RSH-CAM supercell at one k-point, with the atoms held where r²SCAN left them after a search in PBEsol, and corrected for its size", "program": "VASP 6.6.1, with our DFT code for the band gap and the permittivities, and pydefect 0.10.1 for the correction"}, "notes": ["Charges from +3 to −3 were calculated, in a supercell of 60 atoms whose images lie 11.7 Å apart. There, at one mean-value k-point, away from Γ, VASP relaxed 17 defect structures with PBEsol, and then, with r²SCAN, the best at each charge that the defect held. A relaxation stops, often at its first step in the second functional, once it is predicted to gain under 4 meV more in the first or 8 meV in the second, and that gain is counted. One that runs out of steps may have up to 50 meV left. The size correction (after Kumagai and Oba) uses a static permittivity of 22 to 23 by axis.", "Each charge's spin was chosen at a k-point that splits degenerate levels, and in PBEsol unless another came close there, so a higher one may be the true one.", "The remaining notes are on the crystal's structure and ground state.", "In an intermetallic compound, boride, carbide or silicide of a transition metal, the gap in r²SCAN can be too wide as well as too narrow."], "caution": "Some of these results are doubtful; see the notes after them.", "values": {"host_band_gap_eV": 0.51, "stable_charges": [3, 2, 1, 0], "transition_levels": [{"charges": "+3/+2", "above_valence_band_eV": 0.03, "below_conduction_band_eV": 0.48}, {"charges": "+2/+1", "above_valence_band_eV": 0.18, "below_conduction_band_eV": 0.33}, {"charges": "+1/0", "above_valence_band_eV": 0.29, "below_conduction_band_eV": 0.22}]}, "structure": {"cell": {"a": 6.245, "c": 12.492}, "sites": [["Hf", "8c", 0, 0, 0.2449], ["Pd", "8d", 0.2425, 0.25, 0.125], ["Al", "4a", 0, 0, 0], ["Sb", "4b", 0, 0, 0.5]], "relaxed_in": "r²SCAN", "starting_structure": "a calculated one from the Open Quantum Materials Database"}, "ground_state": {"method": "r²SCAN", "program": "our DFT code", "energy_above_hull_meV_per_atom": 0, "magnetic_order": "none"}, "notes_on_the_results": {"notes": ["VASP then ran DD-RSH-CAM on seven of the defect's structures and on the perfect cell, with the atoms held. Those are the states that were stable in r²SCAN or might become so, and the hybrid hasn't tested any other charge. The valence-band top is the perfect cell's highest level, moved by r²SCAN's step from its k-point to the true top, and the gap of 0.5 eV is DD-RSH-CAM's by our DFT code. These values leave out spin–orbit coupling, which narrows the ground state's gap by 0.02 eV. DD-RSH-CAM's share of exact exchange falls from 100% at short range to 6% at long range, which is the inverse of the crystal's electronic permittivity, and is half way between at 0.4 Å. Where a band edge is made of d levels whose shell isn't full, DD-RSH-CAM's gap can be far too wide: by 1 to 3 eV in the monoxides from MnO to NiO (Liu et al., 2020, J. Phys.: Condens. Matter 32, 015502). In our tests it is 0.7 eV too wide in TiO₂, whose shell is empty, and in LiCoO₂, whose cobalt has no moment, it is 6.5 eV where HSE06 gives 4.2.", "As the Fermi level rises through the gap, the defect's charge goes from +3 to +2, then +1, then 0. (+3/+2) lies 0.03 eV above the valence-band top and 0.48 eV below the conduction-band bottom. (+2/+1) lies 0.18 eV above the valence-band top and 0.33 eV below the conduction-band bottom. (+1/0) lies 0.29 eV above the valence-band top and 0.22 eV below the conduction-band bottom. No negative state was found to be stable in the gap (though the crossing (0/−1) lies only 0.08 eV inside the conduction band).", "Counting from the valence-band top, the study from r²SCAN's energies, in HSE06's gap of 0.7 eV, has (+3/+2) at 0.06 eV; (+2/+1) at 0.20 eV; (+1/0) at 0.32 eV; (0/−1) at 0.67 eV. That puts (+3/+2) 0.63 eV, (+2/+1) 0.49 eV, (+1/0) 0.37 eV and (0/−1) 0.02 eV below HSE06's conduction-band bottom.", "At a charge of +1, with two unpaired electrons and 56% of the atoms' spin on five Hf, its 4 nearest Pd (at first 2.68 Å away) move about 0.05 Å outwards, and its 6 nearest Hf (at first 3.06 to 3.12 Å away) move about 0.05 Å outwards. At a charge of 0, with three unpaired electrons and 60% of the atoms' spin on six Hf, its 4 nearest Pd (at first 2.68 Å away) move about 0.05 Å outwards, and its 6 nearest Hf (at first 3.06 to 3.12 Å away) move by under 0.05 Å on average. At a charge of +2, with one unpaired electron and 57% of the atoms' spin on three Hf and one Pd, its 4 nearest Pd (at first 2.68 Å away) move by under 0.05 Å on average, and its 6 nearest Hf (at first 3.06 to 3.12 Å away) move about 0.05 Å outwards. At a charge of +3, its 4 nearest Pd (at first 2.68 Å away) move by under 0.05 Å on average, and its 6 nearest Hf (at first 3.06 to 3.12 Å away) move about 0.1 Å outwards.", "This method has missed carriers that trap themselves on low-spin Co in its oxides, so it may miss one on Pd here, and a level near a band edge may in truth be deeper. That near the valence-band top, and at so high a charge, (+3/+2) and (+2/+1) may not lie in the gap at all, given the error of the correction for the cell's size.", "In r²SCAN another spin lay about as low at a charge of +1. The hybrid wasn't run with that spin, so such a charge may be more stable than it seems here.", "The charges +2 and +1 are stable by 0.07 eV at most, which is within this method's error, so they may not all be stable."], "on_the_method": {"known_error": "This sort of defect wasn't checked systematically, but donors' levels deeper than 0.1 eV were 0.4 eV from measured ones on average, and anion vacancies' 0.2 eV."}}, "run_times": {"this_property": ["Our DFT code, r²SCAN DFPT permittivity and Born charges with their ground state (12 atoms, 147 k-points, further k-points of its own for the field's response): 44 s on 16 vCPUs (AMD EPYC).", "Our DFT code, RPA@r²SCAN dielectric matrix at one q-point with its ground state (12 atoms, 4 k-points, 1,016 empty bands, 150 eV screening cutoff): 78 s on 16 vCPUs (Intel Xeon).", "Our DFT code, DD-RSH-CAM single point (12 atoms, 75 k-points): 97 s on 16 vCPUs (Intel Xeon).", "Our DFT code, DD-RSH-CAM's screened stand-in single point with band energies (12 atoms, 75 k-points, bands at 5 k-points): 2.8 min on 16 vCPUs (Intel Xeon).", "Our DFT code, r²SCAN single point (12 atoms, 36 k-points): 18 s on 4 vCPUs (Intel Xeon).", "Our DFT code, HSE06 single point with band energies (12 atoms, 75 k-points, bands at 5 k-points): 4.8 min on 16 vCPUs (Intel Xeon).", "Our DFT code, r²SCAN single point with band energies (12 atoms, 75 k-points, bands at 4 k-points): 27 s on 4 vCPUs (Intel Xeon).", "Our DFT code, r²SCAN DFPT Γ-point phonons, permittivity and Born charges with their ground state (12 atoms, 147 k-points, further k-points of its own for the field's response): 4.9 min on 16 vCPUs (Intel Xeon).", "pydefect, finite-size charge corrections, 27 runs: 2 to 3 s each on 4 vCPUs (Intel Xeon), summing to 55 s.", "Its runs, timed or not, include those on the perfect crystal, and the semilocal search for the defect's structures."]}}